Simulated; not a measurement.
{"formula": "YSeBr", "space_group": "Pmmn", "property": "Bader charges", "method": {"name": "r²SCAN+rVV10, with Bader's analysis of the density", "program": "our DFT code", "known_error": "In our tests on over 100 crystals, our DFT code's and VASP's mean charges of an element differed by 0.01 e in the median, and by about 0.3 e at most, in perchlorates, where our DFT code's match a calculation with all the electrons."}, "notes": ["A Bader charge is not an oxidation state: in a salt it's usually smaller, and in an alloy it also counts how the atoms share the space.", "Our own script averages the atoms' charges, and gives any maximum of the density on a bond between two like atoms of a non-metal or metalloid to those atoms.", "The remaining notes are on the crystal's structure and ground state.", "The gap in r²SCAN+rVV10 is typically 20 to 30% too narrow, by our tests."], "caution": "The crystal's structure or ground state is in some doubt; see the notes after the results.", "structure": {"origin_choice": 2, "cell": {"a": 4.11, "b": 5.629, "c": 7.941}, "sites": [["Y", "2a", 0.25, 0.25, 0.1455], ["Se", "2b", 0.25, 0.75, 0.1054], ["Br", "2b", 0.25, 0.75, 0.6135]], "relaxed_in": "r²SCAN+rVV10", "starting_structure": "a calculated one, made by putting other elements into a structure from the Materials Project or the Crystallography Open Database and relaxing it with the learned potential PET-OMat"}, "values": {"mean_charges_e": {"Y": 2.02, "Se": -1.3, "Br": -0.71}, "mean_basin_volumes_Å3": {"Y": 15.0, "Se": 36.6, "Br": 39.8}}, "ground_state": {"method": "r²SCAN+rVV10", "program": "our DFT code", "energy_above_hull_meV_per_atom": 0, "magnetic_order": "none"}, "notes_on_the_results": {"notes": ["The remaining notes are on the crystal's structure and ground state.", "The crystal's relaxation moved far from the starting structure."]}, "run_times": {"this_property": ["Our DFT code, r²SCAN+rVV10 single point with Bader charges (6 atoms, 210 k-points): 21 s on 4 vCPUs (Intel Xeon)."]}}